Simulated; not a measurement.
{"formula": "Sr2Ir", "space_group": "Fm-3m", "property": "electron–phonon coupling and superconductivity", "method": {"name": "Harmonic phonons and their coupling to the electrons by linear response in PBEsol, with spin–orbit coupling, and then the isotropic Eliashberg equations, with an assumed μ* of 0.13, the conventional value (arXiv:cond-mat/9604124), which we take at the phonons' root mean square energy", "program": "dft", "known_error": "In our tests on 11 heavy superconductors it gave 0.4 to 3.4 times the measured transition temperatures, and typically 0.8 times."}, "notes": ["The mesh of phonons stands for a supercell 15 Å wide. The electrons' smearing of 0.4 eV, with which the phonons were calculated, can hide a weak charge-density wave. For the sums over the Fermi surface, the phonons and their coupling were interpolated onto a much denser mesh.", "A transition temperature of zero means that none was found down to 0.1 K.", "Our own script gets the gap at 0 K, which is Δ and not 2Δ, from the isotropic transition by Mitrović's fit, the coherence length from that gap, and the penetration depth from λ and the plasma energy, as means over directions for a crystal without defects.", "It's in PBEsol since we don't run r²SCAN's linear response with spin–orbit coupling."], "caution": "Some of these results are doubtful; see the notes after them.", "values": {"electron_phonon_coupling_lambda": 0.39, "lambda_by_the_element_that_moves": {"Sr": 0.24, "Ir": 0.15}, "three_lowest_branches_share_of_lambda_percent": 65, "most_strongly_coupled_share_of_the_zone_that_gives_half_of_lambda_percent": 42, "superconducting_temperature_K": 0.13, "superconducting_temperature_at_other_mu_star_K": {"0.10": 0.31, "0.16": 0}, "superconducting_temperature_anisotropic_K": 0.14, "superconducting_temperature_by_mcmillans_formula_K": 0.15, "superconducting_temperature_by_allen_and_dynes_formula_K": 0.15, "superconducting_gap_meV": 0.019, "london_penetration_depth_nm": 68, "coherence_length_nm": 2700, "sommerfeld_coefficient_with_phonon_enhancement_mJ_per_K2_per_mol_of_formula_units": 11, "states_of_both_spins_at_fermi_level_per_eV_per_atom": 1.08, "plasma_energy_eV": 3.4, "root_mean_square_fermi_speed_1e6_m_per_s": 0.35, "coupling_weighted_logarithmic_mean_phonon_energy_meV": 7.8, "coupling_weighted_root_mean_square_phonon_energy_meV": 9.6, "lambda_times_mean_square_phonon_energy_meV2": 36, "phonon_energy_below_which_half_of_lambda_lies_meV": 7.4, "highest_phonon_energy_meV": 20}, "structure": {"cell": {"a": 7.212}, "sites": [["Sr", "8c", 0.25, 0.25, 0.25], ["Ir", "4a", 0, 0, 0]], "relaxed_in": "r²SCAN", "starting_structure": "a calculated one from the Materials Project"}, "ground_state": {"method": "r²SCAN", "program": "dft", "energy_above_hull_meV_per_atom": 156, "magnetic_order": "none"}, "notes_on_the_results": {"notes": ["The values aren't for the structure given, but for the one to which it relaxes again in PBEsol without spin–orbit coupling, where its volume is 3.6% smaller.", "The density of states is averaged over much less than 0.1 eV, and a mean over that range differs from it.", "The anisotropic transition temperature is from equations that let the gap vary over the Fermi surface, and follow the density of states away from the Fermi level. At a quarter of that temperature, the middle 90% of the states at the Fermi level have gaps of 0.018 to 0.024 meV, a spread of 27% of their mean. With a transition under 1 K, that spread is unsure, and isn't among the values.", "With an eighth of the points on the mesh for the Fermi surface, λ comes out within 1%, and the transition within 0.1 K. The full mesh's density of states is within 3% of the converged one. The phonons' own mesh wasn't refined. The phonons were calculated directly at none of the wavevectors that would double the primitive cell, so an instability there could be missed.", "The Fermi level lies on a narrow peak, where the density of states is 32% above its mean over about 0.2 eV either way. The smeared phonons don't feel that peak, and scattering would wash it out, so λ may be too high."]}, "run_times": {"this_property": ["PBEsol single point (3 atoms, 5×5×5 k-mesh): 4 s on 4 vCPUs (AMD EPYC).", "PBEsol relaxation, 2 runs (3 atoms, 4 steps): 7 s (432 k-points) and 10 s (13×13×13 k-mesh) on 4 vCPUs (AMD EPYC).", "PBEsol+SOC DFPT electron–phonon coupling with its ground state, Boltzmann resistivity and Eliashberg equations (3 atoms, 9×9×9 k-mesh, 3×3×3 q-mesh, 24×24×24 fine k- and q-mesh): 3.9 min on 60 vCPUs (Intel Xeon).", "Together these used 4.0 vCPU-hours."]}}